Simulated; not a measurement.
{"material": "amorphous Si₀.₈Mg₀.₂O₁.₈ on GaN", "family": "amorphous insulators on GaN and silicon carbide", "design": {"channel": "GaN", "host": "Si", "guest": "Mg", "share": 0.2, "nitrogen": 0}, "what": "one periodic stack of amorphous Si₀.₈Mg₀.₂O₁.₈ and GaN(0001), with two interfaces", "formula": "Ga120Mg9H18N120O90Si36", "method": "Quenched from the melt with the learned potential PET-MAD, and partly relaxed in r²SCAN with the channel's inner planes held. The barriers use this stack's line-up, HSE06 edges for the channel, and dielectric-dependent PBE0 edges for the vibrating glass. The channel is two mirrored halves, whose backs are capped with hydrogen and face each other across a gap.", "check_against_measurements": {"summary": "Barriers for holes were compared with 18 photoemission values from three groups, mostly of simple oxides on GaN. A change of insulator within one group's values was 0.63 eV off, against 1.03 eV for predicting no change, but among the metal oxides alone it was hardly better than predicting no change. Barriers for electrons failed the same check (1.6 eV off, no better than no change), and oxynitrides, the interface's own dipole and the other properties are unchecked.", "properties": {"barrier for holes": {"bar": "missed, with an error in a change of 0.63 eV, where 0.5 was allowed and predicting no change gives 1.03", "least_change_taken_as_resolved": "0.65 eV"}}, "failed": {"barrier for electrons": "an error in a change of 1.63 eV, against a bar of 0.50 and 1.60 for predicting no change"}}, "known_limit": "Against 12 measured cases on GaN and SiC, ten of this method's conduction edges were within about 0.8 eV, as often high as low. MgO's was about 3 eV too low, and that of an oxide of Al and Ti 1.5 eV too high. So a change in the barrier for electrons between insulators was no better than predicting none.", "caveats": ["By our own rule, a cell is partly crystallised if its cations' strongest Bragg peak is over half a perfect crystal's. Glassy ones have 0.15 to 0.4 of it, and some lie between.", "The hybrid's gaps of these glasses can miss those of real films by about 2 eV either way. Silica's is 9.9 eV against a measured 8.9 (Afanas'ev and Stesmans, 2000), and MgO's barriers on GaN are 2.3 eV for holes and 0.1 for electrons, against a measured 1.2 and 2.8 (Supardan and colleagues, 2019)."], "against_photoemission": "This very pair wasn't compared. In the check's SiO₂ on GaN, the barrier for holes is within 0.1 eV of the median of 2 series of measurements (whose values span 1.2 eV). This design may miss by another amount.", "quench_ps": 13.8, "partly_crystallised": false, "strongest_bragg_peak_of_the_cations": 0.168, "barriers_ev": {"electrons": 3.399, "holes": 2.153}, "r2scan_gap_at_one_k_point_ev": 1.737, "largest_force_left_ev_angstrom": 0.026, "structure_from_learned_potential": {"lattice_angstrom": [[9.567, 5.524, 0.0], [-9.567, 5.524, 0.0], [0.0, 0.0, 47.608]], "sites_fractional": [["Ga", 0.01, 0.5076, 0.5923], ["Ga", 0.1772, 0.8457, 0.589], ["Ga", 0.0012, 0.0018, 0.5904], ["Ga", 0.1632, 0.3288, 0.5922], ["Ga", 0.3398, 0.6693, 0.5872], ["Ga", 0.3417, 0.1672, 0.594], ["Ga", 0.5064, 0.5071, 0.5879], ["Ga", 0.6732, 0.8426, 0.5881], ["Ga", 0.5041, 0.0003, 0.5885], ["Ga", 0.6713, 0.3376, 0.5833], ["Ga", 0.8401, 0.6736, 0.586], ["Ga", 0.8365, 0.172, 0.586], ["N", 0.1725, 0.674, 0.5769], ["N", 0.3444, 0.0104, 0.5752], ["N", 0.1744, 0.1667, 0.5784], ["N", 0.3323, 0.4936, 0.5764], ["N", 0.5047, 0.8363, 0.5741], ["N", 0.5041, 0.3387, 0.5765], ["N", 0.6709, 0.6719, 0.5745], ["N", 0.8385, 0.004, 0.5743], ["N", 0.6682, 0.1705, 0.5748], ["N", 0.8411, 0.5033, 0.5764], ["N", 0.0068, 0.84, 0.5754], ["N", 0.0068, 0.343, 0.5759], ["Ga", 0.1671, 0.6678, 0.5353], ["Ga", 0.335, 0.0023, 0.5349], ["Ga", 0.1682, 0.1667, 0.5364], ["Ga", 0.332, 0.4978, 0.5351], ["Ga", 0.5007, 0.8338, 0.5341], ["Ga", 0.4982, 0.333, 0.5346], ["Ga", 0.6666, 0.6675, 0.5341], ["Ga", 0.8342, 0.9996, 0.5341], ["Ga", 0.6663, 0.1654, 0.5337], ["Ga", 0.8362, 0.5012, 0.5343], ["Ga", 0.0019, 0.8359, 0.5346], ["Ga", 0.0023, 0.3358, 0.5352], ["N", 0.0, 0.5, 0.5214], ["N", 0.1667, 0.8333, 0.5214], ["N", 0.0, 0.0, 0.5214], ["N", 0.1667, 0.3333, 0.5214], ["N", 0.3333, 0.6667, 0.5214], ["N", 0.3333, 0.1667, 0.5214], ["N", 0.5, 0.5, 0.5214], ["N", 0.6667, 0.8333, 0.5214], ["N", 0.5, 0.0, 0.5214], ["N", 0.6667, 0.3333, 0.5214], ["N", 0.8333, 0.6667, 0.5214], ["N", 0.8333, 0.1667, 0.5214], ["Ga", 0.0, 0.5, 0.4802], ["Ga", 0.1667, 0.8333, 0.4802], ["Ga", 0.0, 0.0, 0.4802], ["Ga", 0.1667, 0.3333, 0.4802], ["Ga", 0.3333, 0.6667, 0.4802], ["Ga", 0.3333, 0.1667, 0.4802], ["Ga", 0.5, 0.5, 0.4802], ["Ga", 0.6667, 0.8333, 0.4802], ["Ga", 0.5, 0.0, 0.4802], ["Ga", 0.6667, 0.3333, 0.4802], ["Ga", 0.8333, 0.6667, 0.4802], ["Ga", 0.8333, 0.1667, 0.4802], ["N", 0.1667, 0.6667, 0.4668], ["N", 0.3333, 1.0, 0.4668], ["N", 0.1667, 0.1667, 0.4668], ["N", 0.3333, 0.5, 0.4668], ["N", 0.5, 0.8333, 0.4668], ["N", 0.5, 0.3333, 0.4668], ["N", 0.6667, 0.6667, 0.4668], ["N", 0.8333, 1.0, 0.4668], ["N", 0.6667, 0.1667, 0.4668], ["N", 0.8333, 0.5, 0.4668], ["N", 0.0, 0.8333, 0.4668], ["N", 1.0, 0.3333, 0.4668], ["Ga", 0.1667, 0.6667, 0.4257], ["Ga", 0.3333, 1.0, 0.4257], ["Ga", 0.1667, 0.1667, 0.4257], ["Ga", 0.3333, 0.5, 0.4257], ["Ga", 0.5, 0.8333, 0.4257], ["Ga", 0.5, 0.3333, 0.4257], ["Ga", 0.6667, 0.6667, 0.4257], ["Ga", 0.8333, 1.0, 0.4257], ["Ga", 0.6667, 0.1667, 0.4257], ["Ga", 0.8333, 0.5, 0.4257], ["Ga", 0.0, 0.8333, 0.4257], ["Ga", 1.0, 0.3333, 0.4257], ["N", 0.0, 0.5, 0.4122], ["N", 0.1667, 0.8333, 0.4122], ["N", 0.0, 0.0, 0.4122], ["N", 0.1667, 0.3333, 0.4122], ["N", 0.3333, 0.6667, 0.4122], ["N", 0.3333, 0.1667, 0.4122], ["N", 0.5, 0.5, 0.4122], ["N", 0.6667, 0.8333, 0.4122], ["N", 0.5, 0.0, 0.4122], ["N", 0.6667, 0.3333, 0.4122], ["N", 0.8333, 0.6667, 0.4122], ["N", 0.8333, 0.1667, 0.4122], ["Ga", 0.0, 0.5, 0.3711], ["Ga", 0.1667, 0.8333, 0.3711], ["Ga", 0.0, 0.0, 0.3711], ["Ga", 0.1667, 0.3333, 0.3711], ["Ga", 0.3333, 0.6667, 0.3711], ["Ga", 0.3333, 0.1667, 0.3711], ["Ga", 0.5, 0.5, 0.3711], ["Ga", 0.6667, 0.8333, 0.3711], ["Ga", 0.5, 0.0, 0.3711], ["Ga", 0.6667, 0.3333, 0.3711], ["Ga", 0.8333, 0.6667, 0.3711], ["Ga", 0.8333, 0.1667, 0.3711], ["N", 0.1667, 0.6667, 0.3577], ["N", 0.3333, 1.0, 0.3577], ["N", 0.1667, 0.1667, 0.3577], ["N", 0.3333, 0.5, 0.3577], ["N", 0.5, 0.8333, 0.3577], ["N", 0.5, 0.3333, 0.3577], ["N", 0.6667, 0.6667, 0.3577], ["N", 0.8333, 1.0, 0.3577], ["N", 0.6667, 0.1667, 0.3577], ["N", 0.8333, 0.5, 0.3577], ["N", 0.0, 0.8333, 0.3577], ["N", 1.0, 0.3333, 0.3577], ["H", 0.3333, 1.0, 0.3363], ["H", 0.1667, 0.1667, 0.3363], ["H", 0.3333, 0.5, 0.3363], ["H", 0.5, 0.8333, 0.3363], ["H", 0.6667, 0.6667, 0.3363], ["H", 0.6667, 0.1667, 0.3363], ["H", 0.8333, 0.5, 0.3363], ["H", 0.0, 0.8333, 0.3363], ["H", 1.0, 0.3333, 0.3363], ["Ga", 0.0002, 0.4961, 0.9993], ["Ga", 0.1617, 0.8301, 0.9999], ["Ga", 0.0025, 0.9952, 0.0005], ["Ga", 0.1745, 0.3229, 0.9962], ["Ga", 0.3308, 0.6676, 0.9994], ["Ga", 0.325, 0.1701, 0.003], ["Ga", 0.5001, 0.4991, 0.0053], ["Ga", 0.6578, 0.8201, 0.9983], ["Ga", 0.4945, 0.9956, 0.9987], ["Ga", 0.6578, 0.3272, 0.9995], ["Ga", 0.8327, 0.6551, 0.9977], ["Ga", 0.8339, 0.163, 0.0046], ["N", 0.1641, 0.6637, 0.0138], ["N", 0.3306, 0.0013, 0.0127], ["N", 0.1545, 0.1604, 0.0172], ["N", 0.3315, 0.4986, 0.0118], ["N", 0.4986, 0.8306, 0.0134], ["N", 0.4973, 0.3327, 0.0154], ["N", 0.6704, 0.662, 0.0136], ["N", 0.8275, 0.9905, 0.011], ["N", 0.6643, 0.1613, 0.0124], ["N", 0.829, 0.4885, 0.0131], ["N", 0.9919, 0.8236, 0.0135], ["N", 0.0023, 0.3293, 0.0123], ["Ga", 0.1662, 0.6664, 0.0544], ["Ga", 0.3327, 0.9997, 0.0541], ["Ga", 0.1648, 0.1666, 0.0561], ["Ga", 0.3313, 0.4994, 0.0542], ["Ga", 0.4999, 0.833, 0.0541], ["Ga", 0.5001, 0.3328, 0.0558], ["Ga", 0.6691, 0.6672, 0.0548], ["Ga", 0.833, 0.9975, 0.0542], ["Ga", 0.6653, 0.166, 0.0545], ["Ga", 0.8331, 0.4989, 0.0539], ["Ga", 0.9988, 0.8316, 0.0542], ["Ga", 0.002, 0.3342, 0.054], ["N", 0.0, 0.5, 0.068], ["N", 0.1667, 0.8333, 0.068], ["N", 0.0, 0.0, 0.068], ["N", 0.1667, 0.3333, 0.068], ["N", 0.3333, 0.6667, 0.068], ["N", 0.3333, 0.1667, 0.068], ["N", 0.5, 0.5, 0.068], ["N", 0.6667, 0.8333, 0.068], ["N", 0.5, 0.0, 0.068], ["N", 0.6667, 0.3333, 0.068], ["N", 0.8333, 0.6667, 0.068], ["N", 0.8333, 0.1667, 0.068], ["Ga", 0.0, 0.5, 0.1091], ["Ga", 0.1667, 0.8333, 0.1091], ["Ga", 0.0, 0.0, 0.1091], ["Ga", 0.1667, 0.3333, 0.1091], ["Ga", 0.3333, 0.6667, 0.1091], ["Ga", 0.3333, 0.1667, 0.1091], ["Ga", 0.5, 0.5, 0.1091], ["Ga", 0.6667, 0.8333, 0.1091], ["Ga", 0.5, 0.0, 0.1091], ["Ga", 0.6667, 0.3333, 0.1091], ["Ga", 0.8333, 0.6667, 0.1091], ["Ga", 0.8333, 0.1667, 0.1091], ["N", 0.1667, 0.6667, 0.1226], ["N", 0.3333, 1.0, 0.1226], ["N", 0.1667, 0.1667, 0.1226], ["N", 0.3333, 0.5, 0.1226], ["N", 0.5, 0.8333, 0.1226], ["N", 0.5, 0.3333, 0.1226], ["N", 0.6667, 0.6667, 0.1226], ["N", 0.8333, 1.0, 0.1226], ["N", 0.6667, 0.1667, 0.1226], ["N", 0.8333, 0.5, 0.1226], ["N", 0.0, 0.8333, 0.1226], ["N", 1.0, 0.3333, 0.1226], ["Ga", 0.1667, 0.6667, 0.1637], ["Ga", 0.3333, 1.0, 0.1637], ["Ga", 0.1667, 0.1667, 0.1637], ["Ga", 0.3333, 0.5, 0.1637], ["Ga", 0.5, 0.8333, 0.1637], ["Ga", 0.5, 0.3333, 0.1637], ["Ga", 0.6667, 0.6667, 0.1637], ["Ga", 0.8333, 1.0, 0.1637], ["Ga", 0.6667, 0.1667, 0.1637], ["Ga", 0.8333, 0.5, 0.1637], ["Ga", 0.0, 0.8333, 0.1637], ["Ga", 1.0, 0.3333, 0.1637], ["N", 0.0, 0.5, 0.1771], ["N", 0.1667, 0.8333, 0.1771], ["N", 0.0, 0.0, 0.1771], ["N", 0.1667, 0.3333, 0.1771], ["N", 0.3333, 0.6667, 0.1771], ["N", 0.3333, 0.1667, 0.1771], ["N", 0.5, 0.5, 0.1771], ["N", 0.6667, 0.8333, 0.1771], ["N", 0.5, 0.0, 0.1771], ["N", 0.6667, 0.3333, 0.1771], ["N", 0.8333, 0.6667, 0.1771], ["N", 0.8333, 0.1667, 0.1771], ["Ga", 0.0, 0.5, 0.2182], ["Ga", 0.1667, 0.8333, 0.2182], ["Ga", 0.0, 0.0, 0.2182], ["Ga", 0.1667, 0.3333, 0.2182], ["Ga", 0.3333, 0.6667, 0.2182], ["Ga", 0.3333, 0.1667, 0.2182], ["Ga", 0.5, 0.5, 0.2182], ["Ga", 0.6667, 0.8333, 0.2182], ["Ga", 0.5, 0.0, 0.2182], ["Ga", 0.6667, 0.3333, 0.2182], ["Ga", 0.8333, 0.6667, 0.2182], ["Ga", 0.8333, 0.1667, 0.2182], ["N", 0.1667, 0.6667, 0.2317], ["N", 0.3333, 1.0, 0.2317], ["N", 0.1667, 0.1667, 0.2317], ["N", 0.3333, 0.5, 0.2317], ["N", 0.5, 0.8333, 0.2317], ["N", 0.5, 0.3333, 0.2317], ["N", 0.6667, 0.6667, 0.2317], ["N", 0.8333, 1.0, 0.2317], ["N", 0.6667, 0.1667, 0.2317], ["N", 0.8333, 0.5, 0.2317], ["N", 0.0, 0.8333, 0.2317], ["N", 1.0, 0.3333, 0.2317], ["H", 0.3333, 1.0, 0.2531], ["H", 0.1667, 0.1667, 0.2531], ["H", 0.3333, 0.5, 0.2531], ["H", 0.5, 0.8333, 0.2531], ["H", 0.6667, 0.6667, 0.2531], ["H", 0.6667, 0.1667, 0.2531], ["H", 0.8333, 0.5, 0.2531], ["H", 0.0, 0.8333, 0.2531], ["H", 1.0, 0.3333, 0.2531], ["O", 0.7975, 0.0338, 0.7991], ["O", 0.8025, 0.916, 0.7014], ["O", 0.8608, 0.8307, 0.7994], ["O", 0.8181, 0.6025, 0.9606], ["Si", 0.1946, 0.1152, 0.9473], ["Mg", 0.1328, 0.4116, 0.8725], ["Si", 0.6135, 0.7648, 0.9301], ["O", 0.1347, 0.1426, 0.8012], ["Si", 0.4925, 0.768, 0.789], ["Si", 0.5221, 0.2863, 0.6556], ["Si", 0.7963, 0.9081, 0.781], ["O", 0.668, 0.4277, 0.6456], ["Si", 0.8192, 0.2235, 0.7457], ["Si", 0.4025, 0.3006, 0.8522], ["Si", 0.9986, 0.5118, 0.7203], ["O", 0.009, 0.8697, 0.7172], ["O", 0.9437, 0.4136, 0.7992], ["Si", 0.9048, 0.1017, 0.8571], ["O", 0.923, 0.0982, 0.8915], ["O", 0.4598, 0.3222, 0.6841], ["Si", 0.6677, 0.2823, 0.844], ["O", 0.4964, 0.6772, 0.6715], ["O", 0.6244, 0.9788, 0.6749], ["Si", 0.2857, 0.7038, 0.7383], ["Si", 0.6771, 0.0273, 0.8204], ["Si", 0.5212, 0.0211, 0.658], ["O", 0.9173, 0.1544, 0.945], ["O", 0.5084, 0.2419, 0.8497], ["O", 0.4687, 0.3929, 0.9331], ["O", 0.9403, 0.6479, 0.8031], ["Si", 0.5962, 0.2729, 0.766], ["O", 0.2547, 0.5041, 0.8431], ["O", 0.9875, 0.0142, 0.8501], ["Si", 0.213, 0.9232, 0.6576], ["O", 0.5022, 0.8125, 0.9211], ["O", 0.6564, 0.8276, 0.6266], ["Si", 0.712, 0.2676, 0.9056], ["O", 0.808, 0.4083, 0.9232], ["O", 0.3193, 0.6907, 0.9612], ["O", 0.5536, 0.2316, 0.9097], ["Si", 0.0839, 0.6081, 0.6605], ["Mg", 0.0949, 0.0571, 0.8891], ["O", 0.9462, 0.2298, 0.7608], ["O", 0.5296, 0.8984, 0.8101], ["Si", 0.9967, 0.8096, 0.799], ["Mg", 0.2238, 0.2478, 0.6964], ["O", 0.6738, 0.1809, 0.7632], ["Si", 0.07, 0.2789, 0.9336], ["O", 0.0568, 0.1319, 0.7149], ["O", 0.149, 0.3766, 0.9603], ["O", 0.4306, 0.3939, 0.8797], ["O", 0.4103, 0.2267, 0.6304], ["O", 0.2779, 0.8205, 0.9198], ["Mg", 0.7563, 0.5109, 0.7374], ["O", 0.0078, 0.6671, 0.9192], ["O", 0.0284, 0.5382, 0.6304], ["O", 0.4613, 0.6348, 0.807], ["O", 0.9566, 0.0045, 0.6287], ["O", 0.8603, 0.3783, 0.7314], ["Si", 0.3343, 0.5976, 0.6862], ["Si", 0.9511, 0.9796, 0.7223], ["Mg", 0.9488, 0.857, 0.6565], ["O", 0.5567, 0.5638, 0.6289], ["Si", 0.7755, 0.0474, 0.6904], ["O", 0.3448, 0.3082, 0.7325], ["O", 0.886, 0.9518, 0.7531], ["O", 0.0051, 0.5136, 0.9607], ["O", 0.5118, 0.9841, 0.6257], ["O", 0.4823, 0.9689, 0.961], ["O", 0.4531, 0.2252, 0.7805], ["O", 0.6344, 0.8083, 0.771], ["O", 0.1098, 0.9095, 0.8224], ["O", 0.8319, 0.1638, 0.6234], ["Si", 0.3987, 0.8342, 0.9415], ["O", 0.2039, 0.927, 0.6234], ["O", 0.2747, 0.4375, 0.6882], ["Si", 0.0759, 0.8006, 0.7373], ["O", 0.7623, 0.9024, 0.9231], ["O", 0.3736, 0.6523, 0.6238], ["O", 0.366, 0.7442, 0.7679], ["O", 0.4038, 0.3869, 0.8248], ["O", 0.8449, 0.6832, 0.6243], ["Mg", 0.1888, 0.5439, 0.9352], ["O", 0.7496, 0.2898, 0.8726], ["Si", 0.7103, 0.59, 0.6437], ["O", 0.2433, 0.1537, 0.8544], ["Si", 0.1251, 0.062, 0.829], ["O", 0.2398, 0.6457, 0.6692], ["O", 0.5858, 0.2767, 0.9645], ["O", 0.1548, 0.1979, 0.9223], ["Si", 0.8492, 0.4792, 0.8023], ["O", 0.2815, 0.2442, 0.9718], ["O", 0.5889, 0.6346, 0.9107], ["Mg", 0.2975, 0.2682, 0.7757], ["O", 0.149, 0.0126, 0.6701], ["O", 0.5902, 0.3164, 0.7321], ["O", 0.0499, 0.3726, 0.9104], ["O", 0.7289, 0.4358, 0.7759], ["O", 0.6078, 0.5424, 0.7202], ["O", 0.7483, 0.4334, 0.8296], ["Si", 0.1345, 0.8215, 0.9292], ["O", 0.9964, 0.2557, 0.8455], ["Si", 0.331, 0.4845, 0.8171], ["Si", 0.4928, 0.3746, 0.7177], ["O", 0.7166, 0.1267, 0.9138], ["O", 0.7573, 0.6877, 0.6709], ["O", 0.1155, 0.9443, 0.9158], ["O", 0.6656, 0.1658, 0.8228], ["Si", 0.5191, 0.6925, 0.6375], ["O", 0.9108, 0.1383, 0.6708], ["O", 0.1442, 0.55, 0.735], ["O", 0.2257, 0.8111, 0.7307], ["O", 0.7668, 0.1224, 0.718], ["O", 0.5836, 0.1863, 0.664], ["Si", 0.4443, 0.4819, 0.9084], ["O", 0.052, 0.0135, 0.9639], ["O", 0.3122, 0.5031, 0.9103], ["O", 0.076, 0.8513, 0.7687], ["O", 0.143, 0.8261, 0.9627], ["O", 0.3898, 0.6961, 0.7151], ["O", 0.6099, 0.7383, 0.9636], ["Si", 0.4882, 0.2581, 0.938], ["O", 0.0842, 0.7572, 0.6638], ["O", 0.3604, 0.946, 0.6699], ["O", 0.9889, 0.5098, 0.6866], ["O", 0.9598, 0.6325, 0.7322], ["O", 0.1091, 0.2799, 0.6293], ["O", 0.3373, 0.1127, 0.9397], ["Mg", 0.0342, 0.3029, 0.797], ["Si", 0.9564, 0.1512, 0.638], ["Si", 0.8175, 0.0644, 0.9187], ["O", 0.7388, 0.0108, 0.8506], ["Si", 0.9024, 0.548, 0.9415], ["Mg", 0.6459, 0.7108, 0.6998], ["O", 0.2407, 0.4088, 0.7894]]}, "structure_after_r2scan": {"lattice_angstrom": [[9.567, 5.524, 0.0], [-9.567, 5.524, 0.0], [0.0, 0.0, 47.608]], "sites_fractional": [["Ga", 0.0083, 0.5075, 0.5925], ["Ga", 0.1755, 0.8458, 0.5893], ["Ga", 0.0002, 0.0023, 0.5908], ["Ga", 0.162, 0.3291, 0.5924], ["Ga", 0.3384, 0.6701, 0.5875], ["Ga", 0.3408, 0.169, 0.594], ["Ga", 0.5047, 0.5077, 0.5883], ["Ga", 0.6719, 0.8426, 0.5886], ["Ga", 0.5024, 0.0008, 0.5887], ["Ga", 0.6705, 0.3377, 0.5838], ["Ga", 0.8386, 0.6735, 0.5865], ["Ga", 0.8353, 0.1722, 0.5865], ["N", 0.1714, 0.6743, 0.577], ["N", 0.3425, 0.0108, 0.5754], ["N", 0.1729, 0.1672, 0.5783], ["N", 0.3313, 0.4944, 0.5766], ["N", 0.5039, 0.8371, 0.5744], ["N", 0.5037, 0.3399, 0.5766], ["N", 0.6695, 0.6721, 0.5748], ["N", 0.8372, 0.0042, 0.5746], ["N", 0.6672, 0.1706, 0.5749], ["N", 0.8401, 0.5038, 0.5764], ["N", 0.0051, 0.8401, 0.5756], ["N", 0.0056, 0.3431, 0.576], ["Ga", 0.167, 0.6679, 0.5355], ["Ga", 0.3348, 0.0023, 0.5351], ["Ga", 0.1679, 0.1667, 0.5365], ["Ga", 0.3318, 0.4979, 0.5353], ["Ga", 0.5008, 0.834, 0.5343], ["Ga", 0.4982, 0.3333, 0.5348], ["Ga", 0.6666, 0.6678, 0.5343], ["Ga", 0.834, 0.9996, 0.5344], ["Ga", 0.6662, 0.1655, 0.5339], ["Ga", 0.8361, 0.5013, 0.5345], ["Ga", 0.0017, 0.8359, 0.5348], ["Ga", 0.0022, 0.3359, 0.5353], ["N", 0.0, 0.5, 0.5214], ["N", 0.1667, 0.8333, 0.5214], ["N", 0.0, 0.0, 0.5214], ["N", 0.1667, 0.3333, 0.5214], ["N", 0.3333, 0.6667, 0.5214], ["N", 0.3333, 0.1667, 0.5214], ["N", 0.5, 0.5, 0.5214], ["N", 0.6667, 0.8333, 0.5214], ["N", 0.5, 0.0, 0.5214], ["N", 0.6667, 0.3333, 0.5214], ["N", 0.8333, 0.6667, 0.5214], ["N", 0.8333, 0.1667, 0.5214], ["Ga", 0.0, 0.5, 0.4802], ["Ga", 0.1667, 0.8333, 0.4802], ["Ga", 0.0, 0.0, 0.4802], ["Ga", 0.1667, 0.3333, 0.4802], ["Ga", 0.3333, 0.6667, 0.4802], ["Ga", 0.3333, 0.1667, 0.4802], ["Ga", 0.5, 0.5, 0.4802], ["Ga", 0.6667, 0.8333, 0.4802], ["Ga", 0.5, 0.0, 0.4802], ["Ga", 0.6667, 0.3333, 0.4802], ["Ga", 0.8333, 0.6667, 0.4802], ["Ga", 0.8333, 0.1667, 0.4802], ["N", 0.1667, 0.6667, 0.4668], ["N", 0.3333, 1.0, 0.4668], ["N", 0.1667, 0.1667, 0.4668], ["N", 0.3333, 0.5, 0.4668], ["N", 0.5, 0.8333, 0.4668], ["N", 0.5, 0.3333, 0.4668], ["N", 0.6667, 0.6667, 0.4668], ["N", 0.8333, 1.0, 0.4668], ["N", 0.6667, 0.1667, 0.4668], ["N", 0.8333, 0.5, 0.4668], ["N", 0.0, 0.8333, 0.4668], ["N", 1.0, 0.3333, 0.4668], ["Ga", 0.1667, 0.6667, 0.4257], ["Ga", 0.3333, 1.0, 0.4257], ["Ga", 0.1667, 0.1667, 0.4257], ["Ga", 0.3333, 0.5, 0.4257], ["Ga", 0.5, 0.8333, 0.4257], ["Ga", 0.5, 0.3333, 0.4257], ["Ga", 0.6667, 0.6667, 0.4257], ["Ga", 0.8333, 1.0, 0.4257], ["Ga", 0.6667, 0.1667, 0.4257], ["Ga", 0.8333, 0.5, 0.4257], ["Ga", 0.0, 0.8333, 0.4257], ["Ga", 1.0, 0.3333, 0.4257], ["N", 0.0, 0.5, 0.4122], ["N", 0.1667, 0.8333, 0.4122], ["N", 0.0, 0.0, 0.4122], ["N", 0.1667, 0.3333, 0.4122], ["N", 0.3333, 0.6667, 0.4122], ["N", 0.3333, 0.1667, 0.4122], ["N", 0.5, 0.5, 0.4122], ["N", 0.6667, 0.8333, 0.4122], ["N", 0.5, 0.0, 0.4122], ["N", 0.6667, 0.3333, 0.4122], ["N", 0.8333, 0.6667, 0.4122], ["N", 0.8333, 0.1667, 0.4122], ["Ga", 0.0, 0.5, 0.3711], ["Ga", 0.1667, 0.8333, 0.3711], ["Ga", 0.0, 0.0, 0.3711], ["Ga", 0.1667, 0.3333, 0.3711], ["Ga", 0.3333, 0.6667, 0.3711], ["Ga", 0.3333, 0.1667, 0.3711], ["Ga", 0.5, 0.5, 0.3711], ["Ga", 0.6667, 0.8333, 0.3711], ["Ga", 0.5, 0.0, 0.3711], ["Ga", 0.6667, 0.3333, 0.3711], ["Ga", 0.8333, 0.6667, 0.3711], ["Ga", 0.8333, 0.1667, 0.3711], ["N", 0.1667, 0.6667, 0.3577], ["N", 0.3333, 1.0, 0.3577], ["N", 0.1667, 0.1667, 0.3577], ["N", 0.3333, 0.5, 0.3577], ["N", 0.5, 0.8333, 0.3577], ["N", 0.5, 0.3333, 0.3577], ["N", 0.6667, 0.6667, 0.3577], ["N", 0.8333, 1.0, 0.3577], ["N", 0.6667, 0.1667, 0.3577], ["N", 0.8333, 0.5, 0.3577], ["N", 0.0, 0.8333, 0.3577], ["N", 1.0, 0.3333, 0.3577], ["H", 0.3333, 1.0, 0.3363], ["H", 0.1667, 0.1667, 0.3363], ["H", 0.3333, 0.5, 0.3363], ["H", 0.5, 0.8333, 0.3363], ["H", 0.6667, 0.6667, 0.3363], ["H", 0.6667, 0.1667, 0.3363], ["H", 0.8333, 0.5, 0.3363], ["H", 0.0, 0.8333, 0.3363], ["H", 1.0, 0.3333, 0.3363], ["Ga", 0.9995, 0.4968, 0.999], ["Ga", 0.1618, 0.8308, 0.0005], ["Ga", 0.0017, 0.9958, 0.0006], ["Ga", 0.1737, 0.3231, 0.996], ["Ga", 0.3309, 0.6693, 0.9994], ["Ga", 0.3228, 0.1706, 0.0024], ["Ga", 0.4999, 0.5001, 0.0037], ["Ga", 0.6568, 0.8205, 0.9984], ["Ga", 0.4951, 0.9973, 0.9988], ["Ga", 0.6584, 0.3275, 0.9999], ["Ga", 0.8322, 0.6563, 0.998], ["Ga", 0.834, 0.164, 0.0043], ["N", 0.1635, 0.664, 0.0138], ["N", 0.3308, 0.0029, 0.0127], ["N", 0.1538, 0.1609, 0.0174], ["N", 0.3316, 0.4995, 0.0116], ["N", 0.4983, 0.8317, 0.0135], ["N", 0.4963, 0.3333, 0.0148], ["N", 0.6696, 0.6624, 0.0135], ["N", 0.8268, 0.9911, 0.0111], ["N", 0.6645, 0.1617, 0.0128], ["N", 0.8292, 0.4898, 0.0132], ["N", 0.9918, 0.8244, 0.0137], ["N", 0.0018, 0.3305, 0.0124], ["Ga", 0.1661, 0.6663, 0.0543], ["Ga", 0.3328, 0.0002, 0.054], ["Ga", 0.1648, 0.1667, 0.0561], ["Ga", 0.3316, 0.4995, 0.0539], ["Ga", 0.4998, 0.8331, 0.0541], ["Ga", 0.4998, 0.3332, 0.0554], ["Ga", 0.6686, 0.6668, 0.0545], ["Ga", 0.8328, 0.9976, 0.054], ["Ga", 0.6654, 0.1659, 0.0545], ["Ga", 0.8333, 0.4991, 0.0539], ["Ga", 0.9987, 0.8318, 0.0542], ["Ga", 0.0019, 0.3344, 0.0539], ["N", 0.0, 0.5, 0.068], ["N", 0.1667, 0.8333, 0.068], ["N", 0.0, 0.0, 0.068], ["N", 0.1667, 0.3333, 0.068], ["N", 0.3333, 0.6667, 0.068], ["N", 0.3333, 0.1667, 0.068], ["N", 0.5, 0.5, 0.068], ["N", 0.6667, 0.8333, 0.068], ["N", 0.5, 0.0, 0.068], ["N", 0.6667, 0.3333, 0.068], ["N", 0.8333, 0.6667, 0.068], ["N", 0.8333, 0.1667, 0.068], ["Ga", 0.0, 0.5, 0.1091], ["Ga", 0.1667, 0.8333, 0.1091], ["Ga", 0.0, 0.0, 0.1091], ["Ga", 0.1667, 0.3333, 0.1091], ["Ga", 0.3333, 0.6667, 0.1091], ["Ga", 0.3333, 0.1667, 0.1091], ["Ga", 0.5, 0.5, 0.1091], ["Ga", 0.6667, 0.8333, 0.1091], ["Ga", 0.5, 0.0, 0.1091], ["Ga", 0.6667, 0.3333, 0.1091], ["Ga", 0.8333, 0.6667, 0.1091], ["Ga", 0.8333, 0.1667, 0.1091], ["N", 0.1667, 0.6667, 0.1226], ["N", 0.3333, 1.0, 0.1226], ["N", 0.1667, 0.1667, 0.1226], ["N", 0.3333, 0.5, 0.1226], ["N", 0.5, 0.8333, 0.1226], ["N", 0.5, 0.3333, 0.1226], ["N", 0.6667, 0.6667, 0.1226], ["N", 0.8333, 1.0, 0.1226], ["N", 0.6667, 0.1667, 0.1226], ["N", 0.8333, 0.5, 0.1226], ["N", 0.0, 0.8333, 0.1226], ["N", 1.0, 0.3333, 0.1226], ["Ga", 0.1667, 0.6667, 0.1637], ["Ga", 0.3333, 1.0, 0.1637], ["Ga", 0.1667, 0.1667, 0.1637], ["Ga", 0.3333, 0.5, 0.1637], ["Ga", 0.5, 0.8333, 0.1637], ["Ga", 0.5, 0.3333, 0.1637], ["Ga", 0.6667, 0.6667, 0.1637], ["Ga", 0.8333, 1.0, 0.1637], ["Ga", 0.6667, 0.1667, 0.1637], ["Ga", 0.8333, 0.5, 0.1637], ["Ga", 0.0, 0.8333, 0.1637], ["Ga", 1.0, 0.3333, 0.1637], ["N", 0.0, 0.5, 0.1771], ["N", 0.1667, 0.8333, 0.1771], ["N", 0.0, 0.0, 0.1771], ["N", 0.1667, 0.3333, 0.1771], ["N", 0.3333, 0.6667, 0.1771], ["N", 0.3333, 0.1667, 0.1771], ["N", 0.5, 0.5, 0.1771], ["N", 0.6667, 0.8333, 0.1771], ["N", 0.5, 0.0, 0.1771], ["N", 0.6667, 0.3333, 0.1771], ["N", 0.8333, 0.6667, 0.1771], ["N", 0.8333, 0.1667, 0.1771], ["Ga", 0.0, 0.5, 0.2182], ["Ga", 0.1667, 0.8333, 0.2182], ["Ga", 0.0, 0.0, 0.2182], ["Ga", 0.1667, 0.3333, 0.2182], ["Ga", 0.3333, 0.6667, 0.2182], ["Ga", 0.3333, 0.1667, 0.2182], ["Ga", 0.5, 0.5, 0.2182], ["Ga", 0.6667, 0.8333, 0.2182], ["Ga", 0.5, 0.0, 0.2182], ["Ga", 0.6667, 0.3333, 0.2182], ["Ga", 0.8333, 0.6667, 0.2182], ["Ga", 0.8333, 0.1667, 0.2182], ["N", 0.1667, 0.6667, 0.2317], ["N", 0.3333, 1.0, 0.2317], ["N", 0.1667, 0.1667, 0.2317], ["N", 0.3333, 0.5, 0.2317], ["N", 0.5, 0.8333, 0.2317], ["N", 0.5, 0.3333, 0.2317], ["N", 0.6667, 0.6667, 0.2317], ["N", 0.8333, 1.0, 0.2317], ["N", 0.6667, 0.1667, 0.2317], ["N", 0.8333, 0.5, 0.2317], ["N", 0.0, 0.8333, 0.2317], ["N", 1.0, 0.3333, 0.2317], ["H", 0.3333, 1.0, 0.2531], ["H", 0.1667, 0.1667, 0.2531], ["H", 0.3333, 0.5, 0.2531], ["H", 0.5, 0.8333, 0.2531], ["H", 0.6667, 0.6667, 0.2531], ["H", 0.6667, 0.1667, 0.2531], ["H", 0.8333, 0.5, 0.2531], ["H", 0.0, 0.8333, 0.2531], ["H", 1.0, 0.3333, 0.2531], ["O", 0.7746, 0.0252, 0.7996], ["O", 0.796, 0.9169, 0.7009], ["O", 0.8477, 0.8311, 0.8008], ["O", 0.8163, 0.606, 0.9607], ["Si", 0.1902, 0.1113, 0.9465], ["Mg", 0.0724, 0.3936, 0.8684], ["Si", 0.611, 0.7659, 0.9301], ["O", 0.1241, 0.1325, 0.8019], ["Si", 0.471, 0.757, 0.791], ["Si", 0.513, 0.2862, 0.6563], ["Si", 0.7753, 0.8992, 0.7819], ["O", 0.6607, 0.4263, 0.6462], ["Si", 0.8048, 0.2189, 0.7459], ["Si", 0.3882, 0.2968, 0.8551], ["Si", 0.9875, 0.5081, 0.7205], ["O", 0.9965, 0.8679, 0.7184], ["O", 0.9294, 0.4117, 0.8009], ["Si", 0.884, 0.0859, 0.8565], ["O", 0.9136, 0.1001, 0.8909], ["O", 0.451, 0.3241, 0.6844], ["Si", 0.6508, 0.2751, 0.8451], ["O", 0.4903, 0.6789, 0.6722], ["O", 0.6199, 0.9806, 0.6744], ["Si", 0.2727, 0.7018, 0.7391], ["Si", 0.6559, 0.0164, 0.8216], ["Si", 0.5134, 0.0215, 0.6585], ["O", 0.9186, 0.1612, 0.9443], ["O", 0.4939, 0.2371, 0.8525], ["O", 0.4816, 0.4007, 0.936], ["O", 0.9172, 0.6413, 0.8045], ["Si", 0.5806, 0.2665, 0.7662], ["O", 0.2266, 0.4849, 0.8454], ["O", 0.9742, 0.0061, 0.8507], ["Si", 0.2037, 0.9165, 0.6582], ["O", 0.5006, 0.8146, 0.9208], ["O", 0.653, 0.8281, 0.6271], ["Si", 0.7104, 0.2729, 0.9059], ["O", 0.8111, 0.4177, 0.9219], ["O", 0.3168, 0.6993, 0.9617], ["O", 0.5525, 0.2364, 0.9102], ["Si", 0.075, 0.6035, 0.6608], ["Mg", 0.086, 0.0603, 0.8896], ["O", 0.9285, 0.2225, 0.7618], ["O", 0.5077, 0.8895, 0.8114], ["Si", 0.9796, 0.8037, 0.8002], ["Mg", 0.2097, 0.2546, 0.6997], ["O", 0.658, 0.1746, 0.763], ["Si", 0.0731, 0.2854, 0.9332], ["O", 0.046, 0.1301, 0.7181], ["O", 0.1414, 0.3785, 0.9609], ["O", 0.4158, 0.3875, 0.8831], ["O", 0.4043, 0.2274, 0.6306], ["O", 0.2807, 0.8317, 0.9202], ["Mg", 0.7455, 0.5033, 0.7376], ["O", 0.0082, 0.6786, 0.9196], ["O", 0.0213, 0.5347, 0.6305], ["O", 0.4363, 0.6269, 0.8103], ["O", 0.9537, 0.0054, 0.6289], ["O", 0.8486, 0.376, 0.732], ["Si", 0.3282, 0.602, 0.6869], ["Si", 0.9374, 0.9762, 0.7236], ["Mg", 0.9411, 0.8568, 0.6574], ["O", 0.5517, 0.5646, 0.6294], ["Si", 0.7702, 0.0487, 0.6901], ["O", 0.3359, 0.3106, 0.7335], ["O", 0.8577, 0.9368, 0.753], ["O", 0.004, 0.5193, 0.9604], ["O", 0.5082, 0.9908, 0.6259], ["O", 0.4891, 0.974, 0.961], ["O", 0.4387, 0.2194, 0.7811], ["O", 0.6128, 0.7931, 0.7735], ["O", 0.0949, 0.8998, 0.8238], ["O", 0.8306, 0.1662, 0.6238], ["Si", 0.4006, 0.8399, 0.9416], ["O", 0.1978, 0.9201, 0.624], ["O", 0.2686, 0.4423, 0.6897], ["Si", 0.062, 0.7965, 0.7382], ["O", 0.7599, 0.9075, 0.9242], ["O", 0.3707, 0.6555, 0.6242], ["O", 0.3475, 0.7341, 0.7692], ["O", 0.3894, 0.3833, 0.8279], ["O", 0.8386, 0.6812, 0.6247], ["Mg", 0.1893, 0.5485, 0.9362], ["O", 0.7447, 0.29, 0.8726], ["Si", 0.7044, 0.5888, 0.6442], ["O", 0.2289, 0.1477, 0.8559], ["Si", 0.1136, 0.0542, 0.8299], ["O", 0.2324, 0.6449, 0.669], ["O", 0.5947, 0.2764, 0.9646], ["O", 0.1533, 0.2005, 0.9222], ["Si", 0.8305, 0.4729, 0.803], ["O", 0.2747, 0.2433, 0.9715], ["O", 0.5939, 0.6381, 0.9106], ["Mg", 0.2839, 0.2632, 0.7767], ["O", 0.1382, 0.0046, 0.6705], ["O", 0.5757, 0.3109, 0.7324], ["O", 0.0556, 0.3794, 0.9094], ["O", 0.7138, 0.4283, 0.7762], ["O", 0.5997, 0.5408, 0.7207], ["O", 0.7267, 0.4241, 0.8299], ["Si", 0.1374, 0.8299, 0.93], ["O", 0.9625, 0.2361, 0.8426], ["Si", 0.3097, 0.4733, 0.8196], ["Si", 0.4824, 0.3739, 0.7182], ["O", 0.7139, 0.1324, 0.9149], ["O", 0.7502, 0.6861, 0.6713], ["O", 0.1213, 0.9586, 0.9178], ["O", 0.6449, 0.1549, 0.8247], ["Si", 0.5149, 0.6937, 0.6381], ["O", 0.9093, 0.14, 0.6713], ["O", 0.1323, 0.5473, 0.7356], ["O", 0.2132, 0.8096, 0.7321], ["O", 0.7578, 0.1222, 0.7177], ["O", 0.5719, 0.1851, 0.6655], ["Si", 0.4474, 0.4844, 0.9116], ["O", 0.0477, 0.0147, 0.964], ["O", 0.3253, 0.5123, 0.9187], ["O", 0.0568, 0.8412, 0.7698], ["O", 0.1446, 0.8325, 0.9634], ["O", 0.3786, 0.7005, 0.7156], ["O", 0.6045, 0.7378, 0.9636], ["Si", 0.4919, 0.2604, 0.9393], ["O", 0.0742, 0.7512, 0.6646], ["O", 0.3524, 0.9406, 0.6702], ["O", 0.9799, 0.5031, 0.6867], ["O", 0.9481, 0.629, 0.7318], ["O", 0.1074, 0.2808, 0.6294], ["O", 0.3405, 0.117, 0.9414], ["Mg", 0.0155, 0.2969, 0.7977], ["Si", 0.9547, 0.1526, 0.6384], ["Si", 0.8142, 0.0688, 0.9191], ["O", 0.7174, 0.9929, 0.8513], ["Si", 0.9023, 0.5552, 0.9412], ["Mg", 0.6411, 0.7102, 0.7004], ["O", 0.2232, 0.3982, 0.7915]]}, "definitions": "The barrier for holes is the channel's valence edge less the insulator's, and that for electrons is the insulator's conduction edge less the channel's. By our own rule, the glass's valence edge passes over one filled level for every 20 anions, which in oxides usually puts it 0.2 to 0.7 eV under the highest, and with nitrogen can put it further. Its conduction edge passes over up to as many empty levels that are spread over fewer than ten atoms.", "run_times": ["r²SCAN and HSE06 on the channel's crystal (4 atoms): 11 s on 16 vCPUs (Intel Xeon).", "melt, quench and vibrations of the glass with PET-MAD, 6 runs (112 atoms): 4,597 to 8,632 s each on 4 vCPUs (AMD EPYC).", "r²SCAN relaxation of the glass in the DFT code, 6 runs (112 atoms): 106 to 1,488 s each on 16 vCPUs (AMD EPYC, Intel Xeon).", "levels of the glass in the DFT code, once with HSE06 and twice with dielectric-dependent PBE0, 6 runs (112 atoms): 199 to 477 s each on 16 vCPUs (AMD EPYC, Intel Xeon).", "melt and quench of the insulator on the channel with PET-MAD, 10 runs (303 atoms): 813 to 2,478 s each on 16 vCPUs (AMD EPYC, Intel Xeon).", "r²SCAN relaxation of the stack in the DFT code, 10 runs (393 atoms): 374 to 812 s each on 16 vCPUs (AMD EPYC, Intel Xeon)."]}